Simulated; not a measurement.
{"property": "capture of carriers at a defect's level", "host": "wurtzite AlN", "formula": "AlN", "space_group": "P6_3mc", "defect": "Sc on a site of Al next to Sc on a site of Al", "symbol": "Sc_Al–Sc_Al", "level": "(0/-1)", "series": ["Capture at the levels of Sc_Al–Sc_Al in wurtzite AlN", "Capture at the (0/-1) level of Sc_Al in wurtzite AlN, alone and with a neighbouring defect"], "method": "Every value is calculated by DFT, and not measured, in our plane-wave PAW DFT code. Each is under its method's name: the screened hybrid HSE06; DD-r²SCAN, which is r²SCAN with a share of 1/ε∞ = 0.236 of unscreened exact exchange; the middle-range hybrid HISS; or plain r²SCAN, whose gap is too narrow. The cell has 160 sites, on r²SCAN's lattice, with one mean-value k-point and smooth cutoffs centred on 480 eV (HSE06 and HISS) and 510 eV (DD-r²SCAN and r²SCAN). Each charge's start came from a search of many sites, shapes and spins in r²SCAN and HSE06, on an earlier build. HSE06 relaxed those starts. To find two states that a downhill path joins, one charge's structure is then given the other charge and relaxed. Each method relaxed both states at those spins, and followed each along the line through the minima, with closed shells kept unpolarised. Lower electronic states were searched for at both minima's structures, and not at the other points. The points take a looser SCF tolerance than the default, which moved a test's energy by under 0.2 meV. Where the carrier leaves its orbital on the defect, the difference of the two curves is extended as a straight line. Levels have Kumagai and Oba's correction (Phys. Rev. B 89, 195205), and count from that method's own band edges. The ions beyond the cell are added, as a second vibration that a point charge displaces, to the relaxation energies, Huang–Rhys factors, light, barriers and cross-sections. Cross-sections follow Alkauskas, Yan and Van de Walle (Phys. Rev. B 90, 075202), on each method's anharmonic curves. All take HSE06's electron–phonon coupling with the bands within 26 meV of the edge, uncorrected for the cell's charge, and a point charge's Sommerfeld factor at HSE06's harmonic mean mass. That analysis is by our own code. There is no spin–orbit coupling, dispersion term, vibrational entropy or narrowing of the gap by vibrations.", "lab_check": {"result": "This kind missed most of the marks that were set before it was compared with measurements. Only its levels passed. The figures are HSE06's, mostly for Si, Ge and GaN, and no gate oxide or silicon nitride was checked.", "levels": "Passed in HSE06 and DD-r²SCAN, and missed in the other two. 55 of 57 were found, and missed by 0.13 eV on average (10% of the gap), and by up to 0.67. DD-r²SCAN's missed by 0.13, HISS's by 0.18 and r²SCAN's by 0.28. Differences within a host missed by 0.14 eV, which is 90% of their mean size, though those over 0.2 eV had the right sign in 93% of pairs. The only three in oxides (Ga₂O₃ and ZnO) were all about 0.4 eV too shallow (34 to 71% of their depth). HSE06's gaps of GaN and AlN are 8% too narrow, and the other hybrids' 5 to 16% too wide. Oxides' gaps may be further off.", "relaxation_energies": "Missed. 20 were too large by 0.17 eV on average (53% of the measured mean), as an offset and not a factor, and the other hybrids' were larger still. In GaN about 0.07 eV of that comes from how the measured ones are defined. Changes within a host were good to 28%, and those over 0.1 eV had the right sign in 96% of pairs. Ten phonon energies were 37% too low, largely as they leave out the ions beyond the cell.", "light": "Missed. All 16 energies were too low, by 0.45 eV on average (17%; DD-r²SCAN's missed by 12% and HISS's by 11%) and by up to 1.3 in ZnO, though changes over 0.2 eV within a host all had the right sign. Ten widths in GaN were within 11% on average, but their order was unreliable.", "cross_sections": "Missed badly. 30 of 44 got a value. The 16 that release under three times their relaxation energy were off by a median factor of 10, and by up to 10⁵. The other 14 were off by a median factor of about 6,000, and by up to 10¹⁰ or more, nearly all too low, as were all 7 at attractive centres.", "barriers": "Missed. The cross-sections' own had a value for only 11, which missed by 0.02 eV on average, or as much as their size. Of the 16 classical barriers on the curves, 8 were under 0.1 eV, and the rest were 0.12 to 2.3 eV. So a high barrier or a small cross-section here doesn't show that the real capture is slow."}, "known_error": "A random sample, of 69 levels of 25 defects, was repeated in HSE06 in a cell about twice as large, at one k-point. In gaps over 2 eV the levels moved by 0.3% of the gap on average, the relaxation energies by 1.5% of their mean and the barriers by 5% of theirs. In narrower gaps those were 1.3%, 7% and 27%, the last mostly in a few cases. Cross-sections typically moved under twofold, but at worst by over 10⁵ (in Ge). By the later, fuller set of those repeats, about one in nine distances between the minima, and one in seven Huang–Rhys factors, moved by 10% or more. Searching 26 crossings in all coordinates changed their barriers by about 20% of their mean, and lowered 5 by over 0.1 eV. In a small cell, VASP's HSE06 repeated 172 sums of the two relaxation energies to 0.3% of their mean in the wider gaps, and to 0.5% in the narrower. In one more it ended in another electronic state, and was 55% higher. A barrier that rests on an extended curve is rough. Searching 61 defects again, with three times the random moves, found a lower state at 7 of their 183 stable charges (4%).", "definitions": "Q is the mass-weighted distance along the straight line from the higher charge's minimum (x = 0) to the lower's (x = 1). A charge's relaxation energy is its energy at the other's structure above its own minimum. Its phonon energy is from the cell's curvature along Q about that minimum, and its Huang–Rhys factor counts the phonons in its relaxation. A barrier on the curves is the least classical energy at which the two states meet, with the carrier at its band's edge. Tunnelling or a crossing off the line can make a real activation energy far lower, and a repulsive centre's field adds to it. Marcus's is (released − λ)²/4λ, for the mean relaxation energy λ, where the two are within twofold. A capture is inverted if it releases more than the final charge's relaxation energy. Light's energies are vertical ones, between the level and that band's edge. They're given where they lie in the gap and both charges keep the carrier on the defect, and don't show that it glows. A width is at half height, for a Gaussian. It takes one vibration along the line for all those in the cell, and so is narrower than they would give wherever soft and stiff ones both take part. A cross-section is for direct capture by many phonons alone, into one final structure, and is the coefficient over √(3kT/m), with the density-of-states mass. It leaves out capture through excited or hydrogen-like states, other vibrations, Auger capture and light, so a real one can be far larger. The carrier is taken to be in its band, though many oxides trap holes by themselves. A host's atom between the sites, with an empty site beside it, has sometimes just swung aside by about 1 Å, with its bonds whole. A small v is a vacancy.", "notes_with_values_in_HSE06_unless_they_name_another_method": ["Some of these results are doubtful; see the notes after them."], "band_gap_eV": {"HSE06": 5.59, "DD-r²SCAN": 6.65, "HISS": 6.62, "r²SCAN": 4.91}, "level_above_valence_band_eV": {"HSE06": 5.17, "DD-r²SCAN": 5.66, "HISS": 5.67, "r²SCAN": 4.58}, "distance_between_the_minima_u½Å": {"HSE06": 1.59, "DD-r²SCAN": 1.63, "HISS": 1.63, "r²SCAN": 1.58}, "longest_move_of_an_atom_Å": {"HSE06": 0.13, "DD-r²SCAN": 0.13, "HISS": 0.13, "r²SCAN": 0.13}, "part_of_each_relaxation_energy_from_ions_beyond_the_cell_eV": 0.2, "states": [{"charge": 0, "net_spin_μB": 0, "structure_in_HSE06": "One Sc lies on a 4-fold site of Al, with 4 N at 2.01 to 2.07 Å. One Sc lies on a 4-fold site of Al, with 4 N at 2.01 to 2.07 Å. Those two atoms are 3.20 Å apart.", "relaxation_energy_eV": {"HSE06": 0.93, "DD-r²SCAN": 0.99, "HISS": 1.01, "r²SCAN": 0.91}, "phonon_energy_meV": {"HSE06": 49, "DD-r²SCAN": 50, "HISS": 51, "r²SCAN": 49}, "Huang_Rhys_factor": {"HSE06": 17.0, "DD-r²SCAN": 18.0, "HISS": 18.0, "r²SCAN": 16.0}}, {"charge": -1, "net_spin_μB": 1, "structure_in_HSE06": "One Sc lies on a 4-fold site of Al, with 4 N at 2.03 to 2.12 Å. One Sc lies on a 4-fold site of Al, with 4 N at 2.03 to 2.12 Å. Those two atoms are 2.99 Å apart.", "relaxation_energy_eV": {"HSE06": 0.8, "DD-r²SCAN": 0.9, "HISS": 0.9, "r²SCAN": 0.79}, "phonon_energy_meV": {"HSE06": 48, "DD-r²SCAN": 50, "HISS": 50, "r²SCAN": 48}, "Huang_Rhys_factor": {"HSE06": 14.0, "DD-r²SCAN": 16.0, "HISS": 16.0, "r²SCAN": 14.0}}], "electron_capture": {"reaction": "Sc_Al–Sc_Al(0) + e⁻ → Sc_Al–Sc_Al(-1)", "centre": "neutral", "energy_released_eV": {"HSE06": 0.42, "DD-r²SCAN": 0.98, "HISS": 0.94, "r²SCAN": 0.33}, "barrier_rests_on_an_extended_curve_in": "DD-r²SCAN and HISS", "barrier_on_the_curves_eV": {"HSE06": 0.06, "DD-r²SCAN": 0.0, "HISS": 0.0, "r²SCAN": 0.08}, "Marcus's_barrier_eV": {"HSE06": 0.06, "DD-r²SCAN": 0.0, "HISS": 0.0, "r²SCAN": 0.08}, "emitted_light_eV": {"DD-r²SCAN": 0.09}, "absorbed_light_that_frees_the_carrier_eV": {"HSE06": 1.35, "DD-r²SCAN": 1.98, "HISS": 1.95, "r²SCAN": 1.23}, "direct_multiphonon_cross_section_at_300_K_cm²": {"HSE06": 4.3e-16, "DD-r²SCAN": 2.6e-15, "HISS": 2.7e-15, "r²SCAN": 1.7e-16}, "its_range_among_the_hybrids_in_decades": 0.8, "in_HSE06": {"coupling_eV_per_u½Å": 0.028, "coupling_taken_at": "Sc_Al–Sc_Al(-1)", "Sommerfeld_factor_at_300_K": 1.0, "coefficient_at_300_K_cm³_per_s": 9.1e-09, "cross_section_cm²": {"150 K": 5.2e-16, "450 K": 4.1e-16}, "its_activation_energy_near_300_K_eV": 0.0}}, "hole_capture": {"reaction": "Sc_Al–Sc_Al(-1) + h⁺ → Sc_Al–Sc_Al(0)", "centre": "attractive", "energy_released_eV": {"HSE06": 5.17, "DD-r²SCAN": 5.66, "HISS": 5.67, "r²SCAN": 4.58}, "barrier_on_the_curves_eV": {"HSE06": "over 2.5", "DD-r²SCAN": "over 2.5", "HISS": "over 2.5", "r²SCAN": "over 2.5"}, "Marcus's_barrier_eV": {"HSE06": "over 2.5", "DD-r²SCAN": "over 2.5", "HISS": "over 2.5", "r²SCAN": "over 2.5"}, "emitted_light_eV": {"HSE06": 4.25, "DD-r²SCAN": 4.67, "HISS": 4.66, "r²SCAN": 3.67}, "its_width_at_0_K_eV": {"HSE06": 0.57, "DD-r²SCAN": 0.59, "HISS": 0.59, "r²SCAN": 0.56}, "absorbed_light_that_frees_the_carrier_eV": {"DD-r²SCAN": 6.56, "HISS": 6.58}, "doubts_on_the_cross_section": "In HSE06 the capture releases over three times its relaxation energy, where one vibration gives far too little, and other routes usually take over. An attractive centre often captures much faster through its hydrogen-like states.", "direct_multiphonon_cross_section_at_300_K_cm²": {"HSE06": "under 1e-24", "DD-r²SCAN": "under 1e-24", "HISS": "under 1e-24", "r²SCAN": "under 1e-24"}, "in_HSE06": {"coupling_eV_per_u½Å": 0.0037, "coupling_taken_at": "Sc_Al–Sc_Al(0)", "Sommerfeld_factor_at_300_K": 16.0}}, "agreement_between_methods": {"the_level_lies": {"in the gap's upper half": "HSE06, DD-r²SCAN, HISS and r²SCAN"}, "the_lower_barrier_on_the_curves_is": {"the electron's": "HSE06, DD-r²SCAN, HISS and r²SCAN"}, "the_electron's_capture_is": {"not inverted": "HSE06 and r²SCAN", "inverted": "DD-r²SCAN and HISS"}, "the_hole's_capture_is": {"inverted": "HSE06, DD-r²SCAN, HISS and r²SCAN"}, "range_of_λ_among_the_hybrids_as_percent_of_its_mean": 10}, "atoms_in_HSE06": {"orbital_that_takes_the_carrier": "By Löwdin's projections at x = 0.5 and one k-point, which can make like atoms differ, it has 31% on Sc2 (mostly d), 31% on Sc1 (mostly d) and 9% on Al2 (mostly p), and 2% on the half of the atoms that is furthest from the defect.", "bonds_and_near_distances_that_change_most_Å_from_0_to_-1": ["Sc1–Sc2 3.20 → 2.99", "N2–Sc1 2.024 → 2.117", "N3–Sc2 2.026 → 2.118", "N9–Sc2 2.988 → 3.053", "N8–Sc1 2.984 → 3.043", "Al2–N10 1.864 → 1.914", "Al1–N1 1.861 → 1.822"], "columns": "atom | place at x = 0, in Å from the defect's middle | move to x = 1, in Å | moments at x = 0 and 1, in μB | Bader charges likewise", "nearest_atoms": ["Sc1 | 0.80 -1.39 0.00 | -0.10 0.07 0.03 | 0.00 0.29 | 1.93 1.72", "Sc2 | -0.80 1.39 0.00 | 0.01 -0.12 0.04 | 0.00 0.29 | 1.92 1.72", "N1 | 0.90 0.52 -0.62 | 0.07 0.04 -0.07 | 0.00 0.03 | -2.17 -2.23", "N2 | 2.49 -2.34 -0.59 | -0.02 0.02 0.01 | 0.00 0.01 | -2.34 -2.38", "N3 | -0.78 3.33 -0.59 | 0.00 -0.03 0.01 | 0.00 0.01 | -2.34 -2.38", "N4 | -0.92 -2.32 -0.59 | -0.01 -0.06 -0.04 | 0.00 0.03 | -2.35 -2.40", "N5 | -2.46 0.36 -0.58 | -0.05 0.01 -0.04 | 0.00 0.03 | -2.35 -2.40", "N6 | -0.77 1.35 2.07 | -0.01 0.02 0.07 | 0.00 0.02 | -2.35 -2.38", "N7 | 0.78 -1.35 2.07 | 0.01 -0.02 0.06 | 0.00 0.02 | -2.35 -2.38", "N8 | 0.78 -1.36 -2.99 | 0.00 0.00 -0.02 | 0.00 0.00 | -2.48 -2.48", "N9 | -0.79 1.35 -2.99 | 0.00 -0.01 -0.03 | 0.00 0.00 | -2.48 -2.48", "Al1 | 0.81 0.47 -2.48 | 0.01 0.01 -0.02 | 0.00 0.01 | 2.48 2.48", "Al2 | -2.40 -1.39 0.05 | 0.07 0.04 0.01 | 0.00 0.09 | 2.48 2.46", "N10 | -3.93 -2.28 -0.53 | 0.03 0.02 0.02 | 0.00 0.00 | -2.48 -2.48"]}, "curves_in_HSE06": {"columns": "x | Q in u½Å | the cell's energy in eV above its own minimum, of Sc_Al–Sc_Al(0) | of Sc_Al–Sc_Al(-1). Brackets mark a point that the curve leaves out, as one charge's electrons are changing their state there or before it, and a dash one that wasn't obtained.", "points": ["-1.88 | -2.98 | 2.605 | –", "-1.38 | -2.20 | 1.403 | –", "-0.91 | -1.44 | 0.602 | (1.660)", "-0.44 | -0.70 | 0.141 | (1.083)", "0.00 | 0.00 | 0.000 | 0.602", "0.25 | 0.40 | 0.045 | 0.359", "0.50 | 0.79 | 0.182 | 0.166", "0.75 | 1.19 | 0.408 | 0.043", "1.00 | 1.59 | 0.726 | 0.000", "1.45 | 2.31 | 1.536 | 0.152", "1.90 | 3.01 | 2.612 | 0.611", "2.34 | 3.72 | 3.988 | 1.409", "2.80 | 4.45 | 5.720 | 2.607"]}, "host_crystal": {"primitive_cell_Å": ["3.1071 0.0000 0.0000", "-1.5536 2.6908 0.0000", "0.0000 0.0000 4.9789"], "supercell_matrix": [[-4, 0, 0], [1, -2, 2], [2, 5, 0]], "nearest_image_Å": 12.4, "means_over_directions_in_r²SCAN": {"optical_permittivity": 4.24, "static_permittivity": 8.23, "mean_longitudinal_optical_phonon_meV": 113}, "masses_of_one_band_and_valley_in_HSE06": {"electron": {"density_of_states": 0.3, "harmonic_mean": 0.3}, "hole": {"density_of_states": 1.6, "harmonic_mean": 0.64}}}, "notes_on_the_results": {"notes_with_values_in_HSE06_unless_they_name_another_method": ["This Sc_Al–Sc_Al(0) lies 0.04 eV above the lowest that was found at that charge. The level between the two charges' lowest states is at 5.22 eV from the valence band's edge."]}, "run_times": ["HSE06 relaxation and search for lower electronic states in our DFT code, 3 runs (160 atoms): 15 to 19 s each on one H100.", "HSE06 in our DFT code: both charges' relaxations, the points of both curves, and the searches for lower electronic states (160 atoms): 126 s on one H100.", "HSE06 relaxation of the perfect supercell, and band edges in the primitive cell, in our DFT code (160 atoms): 16 s on one H200.", "HSE06 electron–phonon couplings with the band edges in our DFT code (160 atoms): 96 s on one H100.", "DD-r²SCAN in our DFT code: both charges' relaxations, the points of both curves, and the searches for lower electronic states (160 atoms): 151 s on one H100.", "DD-r²SCAN relaxation of the perfect supercell, and band edges in the primitive cell, in our DFT code (160 atoms): 17 s on one H200.", "HISS in our DFT code: both charges' relaxations, the points of both curves, and the searches for lower electronic states (160 atoms): 164 s on one H100.", "HISS relaxation of the perfect supercell, and band edges in the primitive cell, in our DFT code (160 atoms): 34 s on one H200.", "r²SCAN in our DFT code: both charges' relaxations, the points of both curves, and the searches for lower electronic states (160 atoms): 454 s on 32 vCPUs (AMD EPYC 9755).", "r²SCAN relaxation of the perfect supercell, and band edges in the primitive cell, in our DFT code (160 atoms): 12 s on one H200."]}